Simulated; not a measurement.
{"material": "amorphous Zn₀.₉Hf₀.₁O₀.₆₇N₀.₂₉ on GaN", "family": "amorphous insulators on GaN and silicon carbide", "design": {"channel": "GaN", "host": "Zn", "guest": "Hf", "share": 0.1, "nitrogen": 0.3}, "what": "one periodic stack of amorphous Zn₀.₉Hf₀.₁O₀.₆₇N₀.₂₉ and GaN(0001), with two interfaces", "formula": "Ga120Hf8Zn68H18N144O57", "method": "Quenched from the melt with the learned potential PET-MAD, and partly relaxed in r²SCAN with the channel's inner planes held. The barriers use this stack's line-up, HSE06 edges for the channel, and dielectric-dependent PBE0 edges for the vibrating glass. The channel is two mirrored halves, whose backs are capped with hydrogen and face each other across a gap.", "check_against_measurements": {"summary": "Barriers for holes were compared with 18 photoemission values from three groups, mostly of simple oxides on GaN. A change of insulator within one group's values was 0.63 eV off, against 1.03 eV for predicting no change, but among the metal oxides alone it was hardly better than predicting no change. Barriers for electrons failed the same check (1.6 eV off, no better than no change), and oxynitrides, the interface's own dipole and the other properties are unchecked.", "properties": {"barrier for holes": {"bar": "missed, with an error in a change of 0.63 eV, where 0.5 was allowed and predicting no change gives 1.03", "least_change_taken_as_resolved": "0.65 eV"}}, "failed": {"barrier for electrons": "an error in a change of 1.63 eV, against a bar of 0.50 and 1.60 for predicting no change"}}, "known_limit": "Against 12 measured cases on GaN and SiC, ten of this method's conduction edges were within about 0.8 eV, as often high as low. MgO's was about 3 eV too low, and that of an oxide of Al and Ti 1.5 eV too high. So a change in the barrier for electrons between insulators was no better than predicting none.", "caveats": ["By our own rule, a cell is partly crystallised if its cations' strongest Bragg peak is over half a perfect crystal's. Glassy ones have 0.15 to 0.4 of it, and some lie between.", "The hybrid's gaps of these glasses can miss those of real films by about 2 eV either way. Silica's is 9.9 eV against a measured 8.9 (Afanas'ev and Stesmans, 2000), and MgO's barriers on GaN are 2.3 eV for holes and 0.1 for electrons, against a measured 1.2 and 2.8 (Supardan and colleagues, 2019)."], "against_photoemission": "This very pair wasn't compared. In the check's ZnO on GaN, the barrier for holes is 0.71 eV below one group's measured value. Nitrogen moves the valence edge, and this design may miss by another amount.", "quench_ps": 14.1, "partly_crystallised": false, "strongest_bragg_peak_of_the_cations": 0.313, "barriers_ev": {"electrons": -0.371, "holes": -0.336}, "r2scan_gap_at_one_k_point_ev": 1.308, "largest_force_left_ev_angstrom": 0.03, "structure_from_learned_potential": {"lattice_angstrom": [[9.567, 5.524, 0.0], [-9.567, 5.524, 0.0], [0.0, 0.0, 49.377]], "sites_fractional": [["Ga", 0.9994, 0.503, 0.5671], ["Ga", 0.166, 0.8385, 0.5677], ["Ga", 0.9972, 0.0019, 0.5691], ["Ga", 0.165, 0.3383, 0.5675], ["Ga", 0.3313, 0.6707, 0.5694], ["Ga", 0.3296, 0.1695, 0.5662], ["Ga", 0.4971, 0.5067, 0.5679], ["Ga", 0.6632, 0.8375, 0.5697], ["Ga", 0.4971, 0.0, 0.5678], ["Ga", 0.6637, 0.3348, 0.5672], ["Ga", 0.8279, 0.6661, 0.5697], ["Ga", 0.8349, 0.1704, 0.5689], ["N", 0.1676, 0.6725, 0.5551], ["N", 0.3329, 0.0033, 0.5548], ["N", 0.1616, 0.1687, 0.5553], ["N", 0.3306, 0.5047, 0.5552], ["N", 0.4978, 0.8343, 0.5557], ["N", 0.498, 0.3383, 0.5553], ["N", 0.6647, 0.6723, 0.5558], ["N", 0.8309, 0.0018, 0.5563], ["N", 0.6658, 0.1672, 0.5558], ["N", 0.8299, 0.5014, 0.5549], ["N", 0.9966, 0.8351, 0.5559], ["N", 0.9978, 0.334, 0.5547], ["Ga", 0.1673, 0.6676, 0.5157], ["Ga", 0.3333, 1.0, 0.5153], ["Ga", 0.1652, 0.1666, 0.5156], ["Ga", 0.3331, 0.5009, 0.5156], ["Ga", 0.4998, 0.833, 0.5159], ["Ga", 0.5002, 0.3343, 0.5155], ["Ga", 0.6671, 0.6678, 0.5161], ["Ga", 0.833, 0.0001, 0.5162], ["Ga", 0.667, 0.1668, 0.5158], ["Ga", 0.8331, 0.5006, 0.5156], ["Ga", 0.9992, 0.8333, 0.5161], ["Ga", 0.9994, 0.3331, 0.5154], ["N", 0.0, 0.5, 0.5027], ["N", 0.1667, 0.8333, 0.5027], ["N", 0.0, 0.0, 0.5027], ["N", 0.1667, 0.3333, 0.5027], ["N", 0.3333, 0.6667, 0.5027], ["N", 0.3333, 0.1667, 0.5027], ["N", 0.5, 0.5, 0.5027], ["N", 0.6667, 0.8333, 0.5027], ["N", 0.5, 0.0, 0.5027], ["N", 0.6667, 0.3333, 0.5027], ["N", 0.8333, 0.6667, 0.5027], ["N", 0.8333, 0.1667, 0.5027], ["Ga", 0.0, 0.5, 0.463], ["Ga", 0.1667, 0.8333, 0.463], ["Ga", 0.0, 0.0, 0.463], ["Ga", 0.1667, 0.3333, 0.463], ["Ga", 0.3333, 0.6667, 0.463], ["Ga", 0.3333, 0.1667, 0.463], ["Ga", 0.5, 0.5, 0.463], ["Ga", 0.6667, 0.8333, 0.463], ["Ga", 0.5, 0.0, 0.463], ["Ga", 0.6667, 0.3333, 0.463], ["Ga", 0.8333, 0.6667, 0.463], ["Ga", 0.8333, 0.1667, 0.463], ["N", 0.1667, 0.6667, 0.4501], ["N", 0.3333, 1.0, 0.4501], ["N", 0.1667, 0.1667, 0.4501], ["N", 0.3333, 0.5, 0.4501], ["N", 0.5, 0.8333, 0.4501], ["N", 0.5, 0.3333, 0.4501], ["N", 0.6667, 0.6667, 0.4501], ["N", 0.8333, 1.0, 0.4501], ["N", 0.6667, 0.1667, 0.4501], ["N", 0.8333, 0.5, 0.4501], ["N", 0.0, 0.8333, 0.4501], ["N", 1.0, 0.3333, 0.4501], ["Ga", 0.1667, 0.6667, 0.4104], ["Ga", 0.3333, 1.0, 0.4104], ["Ga", 0.1667, 0.1667, 0.4104], ["Ga", 0.3333, 0.5, 0.4104], ["Ga", 0.5, 0.8333, 0.4104], ["Ga", 0.5, 0.3333, 0.4104], ["Ga", 0.6667, 0.6667, 0.4104], ["Ga", 0.8333, 1.0, 0.4104], ["Ga", 0.6667, 0.1667, 0.4104], ["Ga", 0.8333, 0.5, 0.4104], ["Ga", 0.0, 0.8333, 0.4104], ["Ga", 1.0, 0.3333, 0.4104], ["N", 0.0, 0.5, 0.3975], ["N", 0.1667, 0.8333, 0.3975], ["N", 0.0, 0.0, 0.3975], ["N", 0.1667, 0.3333, 0.3975], ["N", 0.3333, 0.6667, 0.3975], ["N", 0.3333, 0.1667, 0.3975], ["N", 0.5, 0.5, 0.3975], ["N", 0.6667, 0.8333, 0.3975], ["N", 0.5, 0.0, 0.3975], ["N", 0.6667, 0.3333, 0.3975], ["N", 0.8333, 0.6667, 0.3975], ["N", 0.8333, 0.1667, 0.3975], ["Ga", 0.0, 0.5, 0.3578], ["Ga", 0.1667, 0.8333, 0.3578], ["Ga", 0.0, 0.0, 0.3578], ["Ga", 0.1667, 0.3333, 0.3578], ["Ga", 0.3333, 0.6667, 0.3578], ["Ga", 0.3333, 0.1667, 0.3578], ["Ga", 0.5, 0.5, 0.3578], ["Ga", 0.6667, 0.8333, 0.3578], ["Ga", 0.5, 0.0, 0.3578], ["Ga", 0.6667, 0.3333, 0.3578], ["Ga", 0.8333, 0.6667, 0.3578], ["Ga", 0.8333, 0.1667, 0.3578], ["N", 0.1667, 0.6667, 0.3449], ["N", 0.3333, 1.0, 0.3449], ["N", 0.1667, 0.1667, 0.3449], ["N", 0.3333, 0.5, 0.3449], ["N", 0.5, 0.8333, 0.3449], ["N", 0.5, 0.3333, 0.3449], ["N", 0.6667, 0.6667, 0.3449], ["N", 0.8333, 1.0, 0.3449], ["N", 0.6667, 0.1667, 0.3449], ["N", 0.8333, 0.5, 0.3449], ["N", 0.0, 0.8333, 0.3449], ["N", 1.0, 0.3333, 0.3449], ["H", 0.3333, 1.0, 0.3242], ["H", 0.1667, 0.1667, 0.3242], ["H", 0.3333, 0.5, 0.3242], ["H", 0.5, 0.8333, 0.3242], ["H", 0.6667, 0.6667, 0.3242], ["H", 0.6667, 0.1667, 0.3242], ["H", 0.8333, 0.5, 0.3242], ["H", 0.0, 0.8333, 0.3242], ["H", 1.0, 0.3333, 0.3242], ["Ga", 0.0041, 0.4996, 0.9987], ["Ga", 0.17, 0.8339, 0.0026], ["Ga", 0.0036, 0.0009, 0.9996], ["Ga", 0.1713, 0.3351, 0.9977], ["Ga", 0.3367, 0.6663, 0.0026], ["Ga", 0.3338, 0.166, 0.0009], ["Ga", 0.5019, 0.4996, 0.0012], ["Ga", 0.6685, 0.8347, 0.9988], ["Ga", 0.5008, 0.9971, 0.0008], ["Ga", 0.6679, 0.328, 0.9985], ["Ga", 0.8349, 0.6657, 0.0014], ["Ga", 0.839, 0.1681, 0.9984], ["N", 0.1682, 0.6656, 0.0137], ["N", 0.3373, 0.0018, 0.0137], ["N", 0.1679, 0.167, 0.0126], ["N", 0.3356, 0.4984, 0.0135], ["N", 0.5048, 0.8339, 0.0135], ["N", 0.503, 0.3324, 0.0127], ["N", 0.6684, 0.669, 0.0126], ["N", 0.8354, 0.9997, 0.0116], ["N", 0.6699, 0.164, 0.0122], ["N", 0.8341, 0.497, 0.0125], ["N", 0.0011, 0.834, 0.0133], ["N", 0.0033, 0.3328, 0.0122], ["Ga", 0.1661, 0.6657, 0.053], ["Ga", 0.3343, 0.0006, 0.0531], ["Ga", 0.1667, 0.1672, 0.0523], ["Ga", 0.3329, 0.4988, 0.0528], ["Ga", 0.5012, 0.8337, 0.0529], ["Ga", 0.5009, 0.3332, 0.0525], ["Ga", 0.6668, 0.6674, 0.0526], ["Ga", 0.8335, 0.0002, 0.052], ["Ga", 0.6678, 0.1669, 0.0522], ["Ga", 0.8336, 0.499, 0.0522], ["Ga", 1.0, 0.8339, 0.0529], ["Ga", 0.0007, 0.3333, 0.0519], ["N", 0.0, 0.5, 0.0656], ["N", 0.1667, 0.8333, 0.0656], ["N", 0.0, 0.0, 0.0656], ["N", 0.1667, 0.3333, 0.0656], ["N", 0.3333, 0.6667, 0.0656], ["N", 0.3333, 0.1667, 0.0656], ["N", 0.5, 0.5, 0.0656], ["N", 0.6667, 0.8333, 0.0656], ["N", 0.5, 0.0, 0.0656], ["N", 0.6667, 0.3333, 0.0656], ["N", 0.8333, 0.6667, 0.0656], ["N", 0.8333, 0.1667, 0.0656], ["Ga", 0.0, 0.5, 0.1052], ["Ga", 0.1667, 0.8333, 0.1052], ["Ga", 0.0, 0.0, 0.1052], ["Ga", 0.1667, 0.3333, 0.1052], ["Ga", 0.3333, 0.6667, 0.1052], ["Ga", 0.3333, 0.1667, 0.1052], ["Ga", 0.5, 0.5, 0.1052], ["Ga", 0.6667, 0.8333, 0.1052], ["Ga", 0.5, 0.0, 0.1052], ["Ga", 0.6667, 0.3333, 0.1052], ["Ga", 0.8333, 0.6667, 0.1052], ["Ga", 0.8333, 0.1667, 0.1052], ["N", 0.1667, 0.6667, 0.1182], ["N", 0.3333, 1.0, 0.1182], ["N", 0.1667, 0.1667, 0.1182], ["N", 0.3333, 0.5, 0.1182], ["N", 0.5, 0.8333, 0.1182], ["N", 0.5, 0.3333, 0.1182], ["N", 0.6667, 0.6667, 0.1182], ["N", 0.8333, 1.0, 0.1182], ["N", 0.6667, 0.1667, 0.1182], ["N", 0.8333, 0.5, 0.1182], ["N", 0.0, 0.8333, 0.1182], ["N", 1.0, 0.3333, 0.1182], ["Ga", 0.1667, 0.6667, 0.1578], ["Ga", 0.3333, 1.0, 0.1578], ["Ga", 0.1667, 0.1667, 0.1578], ["Ga", 0.3333, 0.5, 0.1578], ["Ga", 0.5, 0.8333, 0.1578], ["Ga", 0.5, 0.3333, 0.1578], ["Ga", 0.6667, 0.6667, 0.1578], ["Ga", 0.8333, 1.0, 0.1578], ["Ga", 0.6667, 0.1667, 0.1578], ["Ga", 0.8333, 0.5, 0.1578], ["Ga", 0.0, 0.8333, 0.1578], ["Ga", 1.0, 0.3333, 0.1578], ["N", 0.0, 0.5, 0.1708], ["N", 0.1667, 0.8333, 0.1708], ["N", 0.0, 0.0, 0.1708], ["N", 0.1667, 0.3333, 0.1708], ["N", 0.3333, 0.6667, 0.1708], ["N", 0.3333, 0.1667, 0.1708], ["N", 0.5, 0.5, 0.1708], ["N", 0.6667, 0.8333, 0.1708], ["N", 0.5, 0.0, 0.1708], ["N", 0.6667, 0.3333, 0.1708], ["N", 0.8333, 0.6667, 0.1708], ["N", 0.8333, 0.1667, 0.1708], ["Ga", 0.0, 0.5, 0.2104], ["Ga", 0.1667, 0.8333, 0.2104], ["Ga", 0.0, 0.0, 0.2104], ["Ga", 0.1667, 0.3333, 0.2104], ["Ga", 0.3333, 0.6667, 0.2104], ["Ga", 0.3333, 0.1667, 0.2104], ["Ga", 0.5, 0.5, 0.2104], ["Ga", 0.6667, 0.8333, 0.2104], ["Ga", 0.5, 0.0, 0.2104], ["Ga", 0.6667, 0.3333, 0.2104], ["Ga", 0.8333, 0.6667, 0.2104], ["Ga", 0.8333, 0.1667, 0.2104], ["N", 0.1667, 0.6667, 0.2234], ["N", 0.3333, 1.0, 0.2234], ["N", 0.1667, 0.1667, 0.2234], ["N", 0.3333, 0.5, 0.2234], ["N", 0.5, 0.8333, 0.2234], ["N", 0.5, 0.3333, 0.2234], ["N", 0.6667, 0.6667, 0.2234], ["N", 0.8333, 1.0, 0.2234], ["N", 0.6667, 0.1667, 0.2234], ["N", 0.8333, 0.5, 0.2234], ["N", 0.0, 0.8333, 0.2234], ["N", 1.0, 0.3333, 0.2234], ["H", 0.3333, 1.0, 0.244], ["H", 0.1667, 0.1667, 0.244], ["H", 0.3333, 0.5, 0.244], ["H", 0.5, 0.8333, 0.244], ["H", 0.6667, 0.6667, 0.244], ["H", 0.6667, 0.1667, 0.244], ["H", 0.8333, 0.5, 0.244], ["H", 0.0, 0.8333, 0.244], ["H", 1.0, 0.3333, 0.244], ["Zn", 0.326, 0.1529, 0.7256], ["O", 0.0979, 0.8475, 0.8552], ["N", 0.6088, 0.6511, 0.8009], ["Zn", 0.6495, 0.4971, 0.6212], ["Zn", 0.2571, 0.6354, 0.7426], ["Zn", 0.5909, 0.848, 0.6831], ["O", 0.84, 0.4478, 0.6556], ["N", 0.8958, 0.0257, 0.9022], ["O", 0.0374, 0.3382, 0.6555], ["N", 0.0376, 0.8021, 0.9104], ["O", 0.8414, 0.164, 0.9597], ["Zn", 0.4392, 0.6159, 0.7841], ["Zn", 0.4731, 0.983, 0.7348], ["Zn", 0.2698, 0.1963, 0.788], ["N", 0.6129, 0.8099, 0.8605], ["Zn", 0.1656, 0.6258, 0.8286], ["Zn", 0.8668, 0.9564, 0.7659], ["O", 0.835, 0.6662, 0.9631], ["Zn", 0.4766, 0.0431, 0.6759], ["O", 0.3327, 0.6753, 0.6079], ["O", 0.4892, 0.5134, 0.6059], ["Zn", 0.8115, 0.8173, 0.6214], ["Zn", 0.4304, 0.8035, 0.8558], ["O", 0.8794, 0.5142, 0.8736], ["Zn", 0.7992, 0.6505, 0.7229], ["Zn", 0.8321, 0.4874, 0.9524], ["N", 0.0099, 0.5066, 0.6046], ["N", 0.23, 0.6721, 0.8671], ["N", 0.8159, 0.2991, 0.7122], ["Zn", 0.0041, 0.0854, 0.8252], ["O", 0.7124, 0.6006, 0.8532], ["O", 0.4356, 0.3179, 0.8117], ["O", 0.9532, 0.7291, 0.7695], ["O", 0.3358, 0.1645, 0.9624], ["O", 0.6607, 0.852, 0.6086], ["Zn", 0.1929, 0.3995, 0.6858], ["Hf", 0.7225, 0.9962, 0.8825], ["N", 0.2916, 0.8264, 0.7476], ["O", 0.4933, 0.982, 0.9626], ["Zn", 0.3454, 0.5032, 0.945], ["O", 0.0493, 0.4023, 0.8402], ["O", 0.1365, 0.9921, 0.725], ["Zn", 0.1048, 0.7935, 0.7404], ["Zn", 0.8656, 0.2932, 0.6746], ["Zn", 0.0337, 0.4856, 0.8768], ["N", 0.6847, 0.3088, 0.8226], ["Zn", 0.0658, 0.1275, 0.7142], ["Hf", 0.5694, 0.2921, 0.7862], ["O", 0.2977, 0.5797, 0.8116], ["Zn", 0.5073, 0.3314, 0.9508], ["Zn", 0.0344, 0.9679, 0.8987], ["Zn", 0.533, 0.5033, 0.8268], ["O", 0.406, 0.2784, 0.7571], ["Zn", 0.7392, 0.6471, 0.7759], ["O", 0.3189, 0.1652, 0.6036], ["N", 0.5174, 0.3837, 0.6536], ["Zn", 0.1676, 0.6714, 0.949], ["N", 0.4568, 0.6362, 0.9143], ["O", 0.7658, 0.1454, 0.8579], ["Zn", 0.3453, 0.2787, 0.6738], ["Zn", 0.3257, 0.841, 0.6284], ["O", 0.53, 0.3087, 0.884], ["O", 0.3488, 0.6746, 0.9652], ["Zn", 0.2794, 0.6821, 0.6799], ["O", 0.8424, 0.1774, 0.6077], ["Zn", 0.9356, 0.5458, 0.7776], ["O", 0.1461, 0.6685, 0.6505], ["O", 0.6999, 0.6232, 0.9096], ["N", 0.3879, 0.4676, 0.8608], ["Zn", 0.6793, 0.4003, 0.8576], ["Hf", 0.2112, 0.8359, 0.8883], ["O", 0.1768, 0.8431, 0.9651], ["Zn", 0.7075, 0.8099, 0.8243], ["O", 0.2944, 0.7702, 0.9201], ["N", 0.6653, 0.3166, 0.9588], ["Zn", 0.019, 0.1907, 0.627], ["O", 0.4821, 0.1363, 0.7101], ["O", 0.7604, 0.7824, 0.744], ["O", 0.4902, 0.994, 0.6059], ["N", 0.6565, 0.742, 0.6633], ["O", 0.3261, 0.5445, 0.6563], ["O", 0.6661, 0.8352, 0.9592], ["Zn", 0.5782, 0.7591, 0.7364], ["O", 0.3304, 0.0171, 0.9081], ["Zn", 0.4075, 0.4311, 0.7327], ["Zn", 0.6653, 0.0274, 0.6235], ["Hf", 0.1616, 0.5098, 0.6293], ["Zn", 0.8515, 0.8841, 0.6729], ["Zn", 0.2899, 0.5612, 0.8902], ["Hf", 0.1538, 0.9994, 0.6326], ["N", 0.4103, 0.5971, 0.746], ["O", 0.0493, 0.4801, 0.7592], ["N", 0.9725, 0.6686, 0.7103], ["Zn", 0.8012, 0.116, 0.7183], ["Zn", 0.5975, 0.5547, 0.6765], ["O", 0.3377, 0.0315, 0.649], ["O", 0.9475, 0.1326, 0.7472], ["N", 0.4248, 0.9817, 0.8538], ["N", 0.0013, 0.8511, 0.6584], ["Zn", 0.335, 0.9993, 0.9464], ["O", 0.1741, 0.3539, 0.6056], ["Zn", 0.0074, 0.8271, 0.9482], ["N", 0.2594, 0.2898, 0.7068], ["O", 0.8965, 0.0482, 0.6924], ["O", 0.0076, 0.9984, 0.961], ["Zn", 0.0337, 0.3606, 0.9438], ["Zn", 0.3386, 0.3375, 0.6219], ["O", 0.6174, 0.4852, 0.713], ["O", 0.9837, 0.5894, 0.8166], ["Zn", 0.8705, 0.6427, 0.8988], ["O", 0.1476, 0.2766, 0.7957], ["O", 0.6515, 0.3216, 0.6057], ["Zn", 0.3456, 0.2952, 0.881], ["Zn", 0.6595, 0.3298, 0.7166], ["Zn", 0.6647, 0.1493, 0.9463], ["O", 0.6626, 0.1464, 0.6554], ["O", 0.6089, 0.9982, 0.9145], ["Zn", 0.0457, 0.3092, 0.766], ["Hf", 0.5726, 0.6246, 0.8801], ["Zn", 0.9681, 0.6352, 0.6703], ["Zn", 0.8384, 0.3556, 0.6188], ["N", 0.1839, 0.3412, 0.9594], ["Zn", 0.071, 0.8751, 0.6944], ["N", 0.8193, 0.6588, 0.6083], ["Zn", 0.3215, 0.9496, 0.7769], ["Hf", 0.2195, 0.3914, 0.8307], ["Zn", 0.4756, 0.1195, 0.8834], ["O", 0.1703, 0.5436, 0.7057], ["Zn", 0.6694, 0.6647, 0.9456], ["N", 0.8834, 0.9329, 0.8049], ["O", 0.5097, 0.4998, 0.9629], ["Zn", 0.0487, 0.2133, 0.889], ["O", 0.5228, 0.1058, 0.772], ["N", 0.2188, 0.0065, 0.7991], ["Zn", 0.8528, 0.0101, 0.9417], ["O", 0.1655, 0.8512, 0.606], ["O", 0.9932, 0.0042, 0.6079], ["O", 0.6122, 0.9349, 0.7194], ["Zn", 0.1801, 0.1795, 0.9442], ["O", 0.4324, 0.853, 0.667], ["Zn", 0.2721, 0.9736, 0.8329], ["Zn", 0.643, 0.3162, 0.6598], ["Zn", 0.5004, 0.671, 0.631], ["Zn", 0.8758, 0.3755, 0.8272], ["Zn", 0.601, 0.1253, 0.8377], ["Zn", 0.9944, 0.6666, 0.6168], ["Zn", 0.0245, 0.8777, 0.7957], ["Hf", 0.4803, 0.8114, 0.9361], ["O", 0.0948, 0.3974, 0.9028], ["Zn", 0.4764, 0.155, 0.6194], ["O", 0.1956, 0.1728, 0.9047], ["N", 0.0077, 0.5065, 0.9597], ["O", 0.7286, 0.4564, 0.7682], ["O", 0.1203, 0.2004, 0.8519], ["Zn", 0.9768, 0.4855, 0.7197], ["O", 0.1838, 0.1845, 0.6471], ["Zn", 0.9232, 0.6738, 0.8446]]}, "structure_after_r2scan": {"lattice_angstrom": [[9.567, 5.524, 0.0], [-9.567, 5.524, 0.0], [0.0, 0.0, 49.377]], "sites_fractional": [["Ga", 0.9996, 0.5017, 0.5675], ["Ga", 0.1657, 0.8375, 0.568], ["Ga", 0.9974, 0.0008, 0.5695], ["Ga", 0.1652, 0.3373, 0.5678], ["Ga", 0.3312, 0.6696, 0.5697], ["Ga", 0.33, 0.1684, 0.5667], ["Ga", 0.4971, 0.5057, 0.5682], ["Ga", 0.6631, 0.8367, 0.5699], ["Ga", 0.4966, 0.9991, 0.5681], ["Ga", 0.6638, 0.3336, 0.5675], ["Ga", 0.8276, 0.6648, 0.5699], ["Ga", 0.8349, 0.1693, 0.5691], ["N", 0.1679, 0.6719, 0.5553], ["N", 0.3327, 0.0023, 0.5549], ["N", 0.162, 0.1679, 0.5554], ["N", 0.3307, 0.5041, 0.5553], ["N", 0.4976, 0.8335, 0.5558], ["N", 0.498, 0.3375, 0.5553], ["N", 0.6643, 0.6715, 0.5558], ["N", 0.8314, 0.001, 0.5563], ["N", 0.6659, 0.1661, 0.5558], ["N", 0.8301, 0.5004, 0.555], ["N", 0.9966, 0.8343, 0.556], ["N", 0.9981, 0.3331, 0.5548], ["Ga", 0.1674, 0.6676, 0.5159], ["Ga", 0.3333, 0.9998, 0.5155], ["Ga", 0.1653, 0.1666, 0.5158], ["Ga", 0.3331, 0.5009, 0.5158], ["Ga", 0.4997, 0.8328, 0.5161], ["Ga", 0.5001, 0.3344, 0.5157], ["Ga", 0.6669, 0.6677, 0.5162], ["Ga", 0.833, 1.0, 0.5164], ["Ga", 0.667, 0.1666, 0.516], ["Ga", 0.8331, 0.5006, 0.5158], ["Ga", 0.9992, 0.8333, 0.5163], ["Ga", 0.9996, 0.333, 0.5156], ["N", 0.0, 0.5, 0.5027], ["N", 0.1667, 0.8333, 0.5027], ["N", 0.0, 0.0, 0.5027], ["N", 0.1667, 0.3333, 0.5027], ["N", 0.3333, 0.6667, 0.5027], ["N", 0.3333, 0.1667, 0.5027], ["N", 0.5, 0.5, 0.5027], ["N", 0.6667, 0.8333, 0.5027], ["N", 0.5, 0.0, 0.5027], ["N", 0.6667, 0.3333, 0.5027], ["N", 0.8333, 0.6667, 0.5027], ["N", 0.8333, 0.1667, 0.5027], ["Ga", 0.0, 0.5, 0.463], ["Ga", 0.1667, 0.8333, 0.463], ["Ga", 0.0, 0.0, 0.463], ["Ga", 0.1667, 0.3333, 0.463], ["Ga", 0.3333, 0.6667, 0.463], ["Ga", 0.3333, 0.1667, 0.463], ["Ga", 0.5, 0.5, 0.463], ["Ga", 0.6667, 0.8333, 0.463], ["Ga", 0.5, 0.0, 0.463], ["Ga", 0.6667, 0.3333, 0.463], ["Ga", 0.8333, 0.6667, 0.463], ["Ga", 0.8333, 0.1667, 0.463], ["N", 0.1667, 0.6667, 0.4501], ["N", 0.3333, 1.0, 0.4501], ["N", 0.1667, 0.1667, 0.4501], ["N", 0.3333, 0.5, 0.4501], ["N", 0.5, 0.8333, 0.4501], ["N", 0.5, 0.3333, 0.4501], ["N", 0.6667, 0.6667, 0.4501], ["N", 0.8333, 1.0, 0.4501], ["N", 0.6667, 0.1667, 0.4501], ["N", 0.8333, 0.5, 0.4501], ["N", 0.0, 0.8333, 0.4501], ["N", 1.0, 0.3333, 0.4501], ["Ga", 0.1667, 0.6667, 0.4104], ["Ga", 0.3333, 1.0, 0.4104], ["Ga", 0.1667, 0.1667, 0.4104], ["Ga", 0.3333, 0.5, 0.4104], ["Ga", 0.5, 0.8333, 0.4104], ["Ga", 0.5, 0.3333, 0.4104], ["Ga", 0.6667, 0.6667, 0.4104], ["Ga", 0.8333, 1.0, 0.4104], ["Ga", 0.6667, 0.1667, 0.4104], ["Ga", 0.8333, 0.5, 0.4104], ["Ga", 0.0, 0.8333, 0.4104], ["Ga", 1.0, 0.3333, 0.4104], ["N", 0.0, 0.5, 0.3975], ["N", 0.1667, 0.8333, 0.3975], ["N", 0.0, 0.0, 0.3975], ["N", 0.1667, 0.3333, 0.3975], ["N", 0.3333, 0.6667, 0.3975], ["N", 0.3333, 0.1667, 0.3975], ["N", 0.5, 0.5, 0.3975], ["N", 0.6667, 0.8333, 0.3975], ["N", 0.5, 0.0, 0.3975], ["N", 0.6667, 0.3333, 0.3975], ["N", 0.8333, 0.6667, 0.3975], ["N", 0.8333, 0.1667, 0.3975], ["Ga", 0.0, 0.5, 0.3578], ["Ga", 0.1667, 0.8333, 0.3578], ["Ga", 0.0, 0.0, 0.3578], ["Ga", 0.1667, 0.3333, 0.3578], ["Ga", 0.3333, 0.6667, 0.3578], ["Ga", 0.3333, 0.1667, 0.3578], ["Ga", 0.5, 0.5, 0.3578], ["Ga", 0.6667, 0.8333, 0.3578], ["Ga", 0.5, 0.0, 0.3578], ["Ga", 0.6667, 0.3333, 0.3578], ["Ga", 0.8333, 0.6667, 0.3578], ["Ga", 0.8333, 0.1667, 0.3578], ["N", 0.1667, 0.6667, 0.3449], ["N", 0.3333, 1.0, 0.3449], ["N", 0.1667, 0.1667, 0.3449], ["N", 0.3333, 0.5, 0.3449], ["N", 0.5, 0.8333, 0.3449], ["N", 0.5, 0.3333, 0.3449], ["N", 0.6667, 0.6667, 0.3449], ["N", 0.8333, 1.0, 0.3449], ["N", 0.6667, 0.1667, 0.3449], ["N", 0.8333, 0.5, 0.3449], ["N", 0.0, 0.8333, 0.3449], ["N", 1.0, 0.3333, 0.3449], ["H", 0.3333, 1.0, 0.3242], ["H", 0.1667, 0.1667, 0.3242], ["H", 0.3333, 0.5, 0.3242], ["H", 0.5, 0.8333, 0.3242], ["H", 0.6667, 0.6667, 0.3242], ["H", 0.6667, 0.1667, 0.3242], ["H", 0.8333, 0.5, 0.3242], ["H", 0.0, 0.8333, 0.3242], ["H", 1.0, 0.3333, 0.3242], ["Ga", 0.0032, 0.4979, 0.9983], ["Ga", 0.1691, 0.8324, 0.0023], ["Ga", 0.0028, 0.9988, 0.9993], ["Ga", 0.1712, 0.3338, 0.9978], ["Ga", 0.3366, 0.6654, 0.0023], ["Ga", 0.3335, 0.1642, 0.0005], ["Ga", 0.5013, 0.498, 0.0011], ["Ga", 0.6678, 0.8332, 0.9984], ["Ga", 0.4999, 0.9955, 0.0002], ["Ga", 0.6673, 0.3267, 0.9982], ["Ga", 0.8341, 0.6644, 0.0012], ["Ga", 0.8383, 0.1661, 0.9981], ["N", 0.168, 0.6642, 0.0135], ["N", 0.3369, 0.0001, 0.0135], ["N", 0.1675, 0.1651, 0.0126], ["N", 0.3355, 0.4978, 0.0136], ["N", 0.5047, 0.8333, 0.0133], ["N", 0.5025, 0.3306, 0.0127], ["N", 0.6678, 0.6679, 0.0126], ["N", 0.8349, 0.9981, 0.0116], ["N", 0.6694, 0.1624, 0.012], ["N", 0.8336, 0.4958, 0.0124], ["N", 0.0007, 0.8325, 0.0133], ["N", 0.0025, 0.3313, 0.0121], ["Ga", 0.166, 0.6655, 0.0528], ["Ga", 0.3344, 0.0006, 0.0529], ["Ga", 0.1666, 0.167, 0.0522], ["Ga", 0.3329, 0.4988, 0.0527], ["Ga", 0.5013, 0.8338, 0.0527], ["Ga", 0.5008, 0.3329, 0.0524], ["Ga", 0.6667, 0.6674, 0.0524], ["Ga", 0.8334, 0.0, 0.0518], ["Ga", 0.6676, 0.1665, 0.0519], ["Ga", 0.8334, 0.4988, 0.0521], ["Ga", 0.9999, 0.8337, 0.0528], ["Ga", 0.0005, 0.3331, 0.0517], ["N", 0.0, 0.5, 0.0656], ["N", 0.1667, 0.8333, 0.0656], ["N", 0.0, 0.0, 0.0656], ["N", 0.1667, 0.3333, 0.0656], ["N", 0.3333, 0.6667, 0.0656], ["N", 0.3333, 0.1667, 0.0656], ["N", 0.5, 0.5, 0.0656], ["N", 0.6667, 0.8333, 0.0656], ["N", 0.5, 0.0, 0.0656], ["N", 0.6667, 0.3333, 0.0656], ["N", 0.8333, 0.6667, 0.0656], ["N", 0.8333, 0.1667, 0.0656], ["Ga", 0.0, 0.5, 0.1052], ["Ga", 0.1667, 0.8333, 0.1052], ["Ga", 0.0, 0.0, 0.1052], ["Ga", 0.1667, 0.3333, 0.1052], ["Ga", 0.3333, 0.6667, 0.1052], ["Ga", 0.3333, 0.1667, 0.1052], ["Ga", 0.5, 0.5, 0.1052], ["Ga", 0.6667, 0.8333, 0.1052], ["Ga", 0.5, 0.0, 0.1052], ["Ga", 0.6667, 0.3333, 0.1052], ["Ga", 0.8333, 0.6667, 0.1052], ["Ga", 0.8333, 0.1667, 0.1052], ["N", 0.1667, 0.6667, 0.1182], ["N", 0.3333, 1.0, 0.1182], ["N", 0.1667, 0.1667, 0.1182], ["N", 0.3333, 0.5, 0.1182], ["N", 0.5, 0.8333, 0.1182], ["N", 0.5, 0.3333, 0.1182], ["N", 0.6667, 0.6667, 0.1182], ["N", 0.8333, 1.0, 0.1182], ["N", 0.6667, 0.1667, 0.1182], ["N", 0.8333, 0.5, 0.1182], ["N", 0.0, 0.8333, 0.1182], ["N", 1.0, 0.3333, 0.1182], ["Ga", 0.1667, 0.6667, 0.1578], ["Ga", 0.3333, 1.0, 0.1578], ["Ga", 0.1667, 0.1667, 0.1578], ["Ga", 0.3333, 0.5, 0.1578], ["Ga", 0.5, 0.8333, 0.1578], ["Ga", 0.5, 0.3333, 0.1578], ["Ga", 0.6667, 0.6667, 0.1578], ["Ga", 0.8333, 1.0, 0.1578], ["Ga", 0.6667, 0.1667, 0.1578], ["Ga", 0.8333, 0.5, 0.1578], ["Ga", 0.0, 0.8333, 0.1578], ["Ga", 1.0, 0.3333, 0.1578], ["N", 0.0, 0.5, 0.1708], ["N", 0.1667, 0.8333, 0.1708], ["N", 0.0, 0.0, 0.1708], ["N", 0.1667, 0.3333, 0.1708], ["N", 0.3333, 0.6667, 0.1708], ["N", 0.3333, 0.1667, 0.1708], ["N", 0.5, 0.5, 0.1708], ["N", 0.6667, 0.8333, 0.1708], ["N", 0.5, 0.0, 0.1708], ["N", 0.6667, 0.3333, 0.1708], ["N", 0.8333, 0.6667, 0.1708], ["N", 0.8333, 0.1667, 0.1708], ["Ga", 0.0, 0.5, 0.2104], ["Ga", 0.1667, 0.8333, 0.2104], ["Ga", 0.0, 0.0, 0.2104], ["Ga", 0.1667, 0.3333, 0.2104], ["Ga", 0.3333, 0.6667, 0.2104], ["Ga", 0.3333, 0.1667, 0.2104], ["Ga", 0.5, 0.5, 0.2104], ["Ga", 0.6667, 0.8333, 0.2104], ["Ga", 0.5, 0.0, 0.2104], ["Ga", 0.6667, 0.3333, 0.2104], ["Ga", 0.8333, 0.6667, 0.2104], ["Ga", 0.8333, 0.1667, 0.2104], ["N", 0.1667, 0.6667, 0.2234], ["N", 0.3333, 1.0, 0.2234], ["N", 0.1667, 0.1667, 0.2234], ["N", 0.3333, 0.5, 0.2234], ["N", 0.5, 0.8333, 0.2234], ["N", 0.5, 0.3333, 0.2234], ["N", 0.6667, 0.6667, 0.2234], ["N", 0.8333, 1.0, 0.2234], ["N", 0.6667, 0.1667, 0.2234], ["N", 0.8333, 0.5, 0.2234], ["N", 0.0, 0.8333, 0.2234], ["N", 1.0, 0.3333, 0.2234], ["H", 0.3333, 1.0, 0.244], ["H", 0.1667, 0.1667, 0.244], ["H", 0.3333, 0.5, 0.244], ["H", 0.5, 0.8333, 0.244], ["H", 0.6667, 0.6667, 0.244], ["H", 0.6667, 0.1667, 0.244], ["H", 0.8333, 0.5, 0.244], ["H", 0.0, 0.8333, 0.244], ["H", 1.0, 0.3333, 0.244], ["Zn", 0.3217, 0.1429, 0.7259], ["O", 0.0905, 0.8249, 0.8542], ["N", 0.6078, 0.6338, 0.8016], ["Zn", 0.6496, 0.493, 0.6217], ["Zn", 0.2534, 0.624, 0.7434], ["Zn", 0.5904, 0.8415, 0.6843], ["O", 0.8385, 0.4444, 0.6558], ["N", 0.888, 0.0135, 0.9017], ["O", 0.0364, 0.3337, 0.6556], ["N", 0.0315, 0.79, 0.9098], ["O", 0.8393, 0.1591, 0.9595], ["Zn", 0.4364, 0.5999, 0.7855], ["Zn", 0.4704, 0.9747, 0.7356], ["Zn", 0.2643, 0.1818, 0.7882], ["N", 0.6118, 0.7963, 0.8607], ["Zn", 0.1561, 0.6023, 0.8294], ["Zn", 0.8638, 0.9459, 0.7659], ["O", 0.8327, 0.6646, 0.9633], ["Zn", 0.4755, 0.0376, 0.6767], ["O", 0.3323, 0.6729, 0.6081], ["O", 0.4897, 0.5118, 0.606], ["Zn", 0.8087, 0.814, 0.6219], ["Zn", 0.4232, 0.7791, 0.8555], ["O", 0.8722, 0.491, 0.8752], ["Zn", 0.7954, 0.6421, 0.7232], ["Zn", 0.8307, 0.4868, 0.9516], ["N", 0.0097, 0.5044, 0.6049], ["N", 0.2243, 0.6534, 0.8683], ["N", 0.8116, 0.2919, 0.7121], ["Zn", 0.0003, 0.0712, 0.8254], ["O", 0.7094, 0.582, 0.8545], ["O", 0.428, 0.3023, 0.8127], ["O", 0.9476, 0.7105, 0.7709], ["O", 0.3356, 0.1609, 0.9622], ["O", 0.6603, 0.8509, 0.6085], ["Zn", 0.194, 0.3954, 0.6866], ["Hf", 0.718, 0.9867, 0.8811], ["N", 0.2877, 0.8155, 0.7476], ["O", 0.492, 0.9804, 0.9621], ["Zn", 0.3448, 0.5002, 0.9448], ["O", 0.0487, 0.3816, 0.8413], ["O", 0.1308, 0.9836, 0.7262], ["Zn", 0.098, 0.7776, 0.7412], ["Zn", 0.8646, 0.2873, 0.6748], ["Zn", 0.0341, 0.4747, 0.8773], ["N", 0.679, 0.291, 0.823], ["Zn", 0.0629, 0.1216, 0.7148], ["Hf", 0.5625, 0.2759, 0.7865], ["O", 0.3007, 0.5665, 0.8146], ["Zn", 0.5062, 0.329, 0.9501], ["Zn", 0.0311, 0.9582, 0.8988], ["Zn", 0.5348, 0.4864, 0.8277], ["O", 0.4034, 0.2664, 0.7579], ["Zn", 0.7376, 0.632, 0.7764], ["O", 0.3212, 0.1638, 0.6039], ["N", 0.5148, 0.3768, 0.6535], ["Zn", 0.1649, 0.6676, 0.9484], ["N", 0.4577, 0.6333, 0.9145], ["O", 0.7653, 0.1307, 0.8548], ["Zn", 0.3441, 0.2727, 0.6745], ["Zn", 0.326, 0.8387, 0.629], ["O", 0.53, 0.2802, 0.8854], ["O", 0.3497, 0.6734, 0.9651], ["Zn", 0.2789, 0.6781, 0.6805], ["O", 0.8427, 0.175, 0.6077], ["Zn", 0.9276, 0.525, 0.779], ["O", 0.1477, 0.6662, 0.6509], ["O", 0.6912, 0.5982, 0.9108], ["N", 0.387, 0.4491, 0.8629], ["Zn", 0.6756, 0.3794, 0.8587], ["Hf", 0.2071, 0.823, 0.8872], ["O", 0.1739, 0.8388, 0.965], ["Zn", 0.7046, 0.796, 0.8245], ["O", 0.2943, 0.7685, 0.9201], ["N", 0.6645, 0.3143, 0.9586], ["Zn", 0.0199, 0.1876, 0.6273], ["O", 0.4792, 0.1278, 0.7108], ["O", 0.7566, 0.771, 0.7447], ["O", 0.4893, 0.9926, 0.606], ["N", 0.654, 0.7372, 0.663], ["O", 0.3252, 0.5399, 0.6567], ["O", 0.6645, 0.8329, 0.959], ["Zn", 0.5747, 0.7494, 0.7378], ["O", 0.3182, 0.0067, 0.9073], ["Zn", 0.4056, 0.4211, 0.7338], ["Zn", 0.6647, 0.0261, 0.6237], ["Hf", 0.1612, 0.5064, 0.6299], ["Zn", 0.8505, 0.8784, 0.6729], ["Zn", 0.2896, 0.5403, 0.8896], ["Hf", 0.1534, 0.9951, 0.6332], ["N", 0.4065, 0.586, 0.7473], ["O", 0.0463, 0.4688, 0.7593], ["N", 0.9686, 0.6602, 0.7106], ["Zn", 0.7981, 0.1098, 0.719], ["Zn", 0.5933, 0.5488, 0.6767], ["O", 0.3374, 0.0255, 0.6493], ["O", 0.9434, 0.1237, 0.7476], ["N", 0.4178, 0.9585, 0.8548], ["N", 0.0016, 0.8453, 0.659], ["Zn", 0.3299, 0.9943, 0.9454], ["O", 0.1743, 0.3517, 0.6057], ["Zn", 0.0053, 0.8218, 0.9474], ["N", 0.2571, 0.2823, 0.7075], ["O", 0.8937, 0.0428, 0.6926], ["O", 0.0051, 0.9937, 0.961], ["Zn", 0.0326, 0.3557, 0.9436], ["Zn", 0.3401, 0.3357, 0.6225], ["O", 0.6124, 0.4782, 0.7132], ["O", 0.9748, 0.5622, 0.8176], ["Zn", 0.8652, 0.6263, 0.8988], ["O", 0.1453, 0.2645, 0.7959], ["O", 0.6521, 0.3199, 0.6055], ["Zn", 0.3511, 0.2745, 0.8828], ["Zn", 0.6571, 0.324, 0.7191], ["Zn", 0.6636, 0.147, 0.9462], ["O", 0.6604, 0.1432, 0.6553], ["O", 0.5996, 0.9983, 0.9119], ["Zn", 0.0439, 0.2993, 0.7666], ["Hf", 0.5716, 0.611, 0.8807], ["Zn", 0.9691, 0.6313, 0.6707], ["Zn", 0.8375, 0.3529, 0.6196], ["N", 0.1841, 0.3385, 0.9597], ["Zn", 0.0669, 0.8693, 0.6954], ["N", 0.8181, 0.6566, 0.6084], ["Zn", 0.3117, 0.9334, 0.7774], ["Hf", 0.2202, 0.3719, 0.8314], ["Zn", 0.4868, 0.091, 0.8871], ["O", 0.1684, 0.5375, 0.7059], ["Zn", 0.6666, 0.6611, 0.9453], ["N", 0.8782, 0.9213, 0.8049], ["O", 0.5086, 0.4963, 0.9631], ["Zn", 0.0467, 0.2021, 0.8887], ["O", 0.5174, 0.0907, 0.7723], ["N", 0.2122, 0.9931, 0.7999], ["Zn", 0.8512, 0.0051, 0.9413], ["O", 0.1646, 0.8492, 0.6061], ["O", 0.9942, 0.0023, 0.6081], ["O", 0.6099, 0.9264, 0.7204], ["Zn", 0.1773, 0.1751, 0.9445], ["O", 0.4335, 0.8482, 0.6676], ["Zn", 0.2677, 0.9577, 0.8334], ["Zn", 0.6435, 0.3148, 0.6624], ["Zn", 0.5007, 0.6691, 0.6314], ["Zn", 0.8643, 0.3309, 0.8303], ["Zn", 0.5819, 0.1061, 0.8372], ["Zn", 0.9927, 0.6638, 0.6175], ["Zn", 0.0168, 0.8607, 0.7968], ["Hf", 0.4768, 0.8069, 0.9356], ["O", 0.0908, 0.3829, 0.9036], ["Zn", 0.479, 0.155, 0.6207], ["O", 0.1899, 0.1619, 0.9055], ["N", 0.0057, 0.5023, 0.9595], ["O", 0.721, 0.4352, 0.7672], ["O", 0.1179, 0.1818, 0.8524], ["Zn", 0.9737, 0.4781, 0.7201], ["O", 0.1844, 0.1805, 0.6473], ["Zn", 0.9155, 0.6478, 0.8448]]}, "definitions": "The barrier for holes is the channel's valence edge less the insulator's, and that for electrons is the insulator's conduction edge less the channel's. By our own rule, the glass's valence edge passes over one filled level for every 20 anions, which in oxides usually puts it 0.2 to 0.7 eV under the highest, and with nitrogen can put it further. Its conduction edge passes over up to as many empty levels that are spread over fewer than ten atoms.", "run_times": ["r²SCAN and HSE06 on the channel's crystal (4 atoms): 11 s on 16 vCPUs (Intel Xeon).", "melt, quench and vibrations of the glass with PET-MAD, 6 runs (137 atoms): 4,224 to 4,928 s each on 4 vCPUs (AMD EPYC).", "r²SCAN relaxation of the glass in the DFT code, 6 runs (137 atoms): 368 to 1,154 s each on 16 vCPUs (AMD EPYC, Intel Xeon).", "levels of the glass in the DFT code, once with HSE06 and twice with dielectric-dependent PBE0, 6 runs (137 atoms): 830 to 1,463 s each on 16 vCPUs (AMD EPYC, Intel Xeon).", "melt and quench of the insulator on the channel with PET-MAD, 10 runs (325 atoms): 1,208 to 3,700 s each on 16 vCPUs (AMD EPYC).", "r²SCAN relaxation of the stack in the DFT code, 10 runs (415 atoms): 531 to 834 s each on 16 vCPUs (AMD EPYC)."]}